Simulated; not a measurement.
{"formula": "Tl3AcNp2Te6", "space_group": "C2/m", "property": "band gap", "method": {"name": "HSE06, without phonons or spin–orbit coupling", "program": "dft", "known_error": "We have no test on such magnets, and in our tests on four magnetic dioxides of actinides HSE06 missed the measured gap by 0.3 eV on average."}, "notes": ["The least direct gap is taken within one spin.", "Spin–orbit coupling, which is left out, may narrow this gap.", "In our tests on 202 insulators with thallium, it took 0.15 eV off the gap in the median, and up to 1.0.", "HSE06 with spin–orbit coupling isn't set up here for magnets.", "Coordinates of k are in the reciprocal axes of the conventional cell.", "The remaining notes are on the crystal's structure and ground state.", "A partly filled 5f shell has several states in r²SCAN, and a calculation can end in one that is up to 0.1 eV per atom above the lowest, with another gap and another ranking of the magnetic orders.", "The ground state's moments on neptunium are the spins alone, without the orbital moments that spin–orbit coupling brings. The real moments on neptunium, and their order, may be quite different, or they may vanish.", "r²SCAN+rVV10 can choose the wrong magnetic order, or give one to a crystal that really has none."], "caution": "Some of these results are doubtful; see the notes after them.", "structure": {"cell": {"a": 7.987, "b": 13.84, "c": 8.488, "beta": 108.35}, "sites": [["Tl", "2a", 0, 0, 0], ["Tl", "4g", 0, 0.3372, 0], ["Ac", "2d", 0, 0.5, 0.5], ["Np", "4h", 0, 0.1674, 0.5], ["Te", "4i", 0.2265, 0, 0.7218], ["Te", "8j", 0.2487, 0.327, 0.7261]], "relaxed_in": "r²SCAN+rVV10", "starting_structure": "a calculated one from the Alexandria database"}, "values": {"band_gap_eV": 1.21, "gap_type": "indirect", "valence_top_at": "zone-boundary point k = (0, 0, 0.5)", "conduction_bottom_at": "zone-boundary point k = (0.5, 0.5, −0.5)", "least_direct_gap_eV": 1.94, "least_direct_gap_at": "zone-boundary point k = (0, 0, 0.5)", "band_gap_with_spin_orbit_eV": null}, "ground_state": {"method": "r²SCAN+rVV10", "program": "dft", "energy_above_hull_meV_per_atom": 11, "band_gap_eV": 0.87, "magnetic_order": "ferromagnetic", "kind_of_order_is_decided_in_this_method": false}, "notes_on_the_results": {"notes": ["Both edges belong to the majority spin.", "HSE06's state is the lower of two that were found with the d or f orbitals filled differently, by 3 meV per atom.", "The remaining notes are on the crystal's structure and ground state.", "The magnetic order is undecided, since the lowest states are too close to rank with confidence.", "The gap depends on the order: in r²SCAN+rVV10 and on the same k-points, another state, with opposed spins and no net moment, has a gap that is 0.25 eV wider."]}, "run_times": {"this_property": ["HSE06 single point with band energies, 2 runs (12 atoms, 12 k-points, bands at 6 k-points, spin-polarised): 3.0 to 4.7 min each on 32 vCPUs (AMD EPYC).", "PBEsol+U single point, 2 runs (12 atoms, 8 k-points, spin-polarised): 12 s to 2.4 min each on 4 vCPUs (AMD EPYC).", "PBEsol+U search for the lowest filling of the orbitals (12 atoms, 8 k-points, spin-polarised, light settings): 1.8 min on 4 vCPUs (AMD EPYC).", "Together these used 4.4 vCPU-hours."]}}